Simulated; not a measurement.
{"formula": "BiB3O6", "space_group": "Pca2_1", "property": "electric field gradients and quadrupole couplings", "method": {"name": "r²SCAN", "program": "dft", "known_error": "In our tests on 74 crystals, 83 quadrupole couplings of various elements lay typically 10% from the measured ones, and within 25% four times in five, though small ones can be far off."}, "notes": ["The gradients are for atoms at rest. Vzz is the tensor's principal value of largest size. A coupling is the size of eQVzz/h, for the isotope's tabulated quadrupole moment Q (Stone, IAEA, INDC(NDS)-0833, 2021, and for Bi arXiv:2503.19488). A site's number counts its element's sites in the structure's order. The gradients are calculated with harder PAW data than usual, which can change the gradients at elements other than Bi by about a tenth.", "Spin–orbit coupling is left out, which can move the gradients at and beside Bi. In our tests it moved some heavy elements' by next to nothing, and Bi's in Bi₂Se₃ by over half.", "The remaining notes are on the crystal's structure and ground state.", "With spin–orbit coupling a gap in r²SCAN is usually too narrow, so it needn't be nearer the real one than the gap without."], "caution": "Some of these results are doubtful; see the notes after them.", "values": {"sites": {"Bi": {"Vzz_1e21_V_per_m2": -21.4, "asymmetry": 0.32, "Vzz_axis": "at 18° to its shortest bond (to O)", "isotope": "209Bi", "quadrupole_coupling_size_MHz": 218, "highest_NQR_line_MHz": 36.0}, "B1": {"Vzz_1e21_V_per_m2": -1.1, "asymmetry": 0.75, "isotope": "11B", "quadrupole_coupling_size_MHz": 1.08, "highest_NQR_line_MHz": 0.588}, "B2": {"Vzz_1e21_V_per_m2": 0.77, "asymmetry": 0.7, "isotope": "11B", "quadrupole_coupling_size_MHz": 0.751, "highest_NQR_line_MHz": 0.405}, "B3": {"Vzz_1e21_V_per_m2": -0.4, "asymmetry": 0.64, "isotope": "11B", "quadrupole_coupling_size_MHz": 0.388, "highest_NQR_line_MHz": 0.207}, "O1": {"Vzz_1e21_V_per_m2": -12.4, "asymmetry": 0.14, "isotope": "17O", "quadrupole_coupling_size_MHz": 7.68, "highest_NQR_line_MHz": 2.29}, "O2": {"Vzz_1e21_V_per_m2": 9.46, "asymmetry": 0.73, "isotope": "17O", "quadrupole_coupling_size_MHz": 5.85, "highest_NQR_line_MHz": 1.62}, "O3": {"Vzz_1e21_V_per_m2": 8.89, "asymmetry": 0.66, "isotope": "17O", "quadrupole_coupling_size_MHz": 5.5, "highest_NQR_line_MHz": 1.54}, "O4": {"Vzz_1e21_V_per_m2": -10.2, "asymmetry": 0.53, "isotope": "17O", "quadrupole_coupling_size_MHz": 6.34, "highest_NQR_line_MHz": 1.81}, "O5": {"Vzz_1e21_V_per_m2": 4.47, "asymmetry": 0.92, "isotope": "17O", "quadrupole_coupling_size_MHz": 2.77, "highest_NQR_line_MHz": 0.743}, "O6": {"Vzz_1e21_V_per_m2": -8.85, "asymmetry": 0.48, "isotope": "17O", "quadrupole_coupling_size_MHz": 5.48, "highest_NQR_line_MHz": 1.58}}}, "structure": {"cell": {"a": 18.464, "b": 4.461, "c": 4.288}, "sites": [["Bi", "4a", 0.1622, 0.1548, 0], ["B", "4a", 0.0016, 0.8245, 0.0808], ["B", "4a", 0.0723, 0.6717, 0.5529], ["B", "4a", 0.2128, 0.634, 0.5298], ["O", "4a", 0.0181, 0.8722, 0.7263], ["O", "4a", 0.0602, 0.3617, 0.628], ["O", "4a", 0.0679, 0.7365, 0.2231], ["O", "4a", 0.1458, 0.7572, 0.6621], ["O", "4a", 0.2116, 0.3093, 0.5374], ["O", "4a", 0.2244, 0.7466, 0.2114]], "relaxed_in": "r²SCAN", "starting_structure": "a calculated one from the Materials Project"}, "ground_state": {"method": "r²SCAN", "program": "dft", "energy_above_hull_meV_per_atom": 0, "magnetic_order": "none"}, "notes_on_the_results": {"notes": ["By Löwdin's projections, Bi's p orbital along the axis of Vzz holds 0.52 electrons, and the two across it 0.46 each on average. These counts move charge from anions to cations, so they compare only between sites with like neighbours, and to about 0.03 electron. In our tests an imbalance of under 0.2 electron followed the gradient poorly.", "Where the asymmetry is near 1, Vzz's sign and axis say little.", "The remaining notes are on the crystal's structure and ground state.", "Without spin–orbit coupling, a wide gap in r²SCAN of an oxide of Bi is typically within about 10% of the measured edge of absorption."]}, "run_times": {"this_property": ["r²SCAN single point with electric field gradients (40 atoms, 100 k-points, 800 eV cutoff): 45 s on 16 vCPUs (AMD EPYC).", "r²SCAN single point (40 atoms, 100 k-points): 32 s on 16 vCPUs (AMD EPYC).", "Together these used 21 vCPU-minutes."]}}